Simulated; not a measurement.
{"formula": "Ca5Sn2As6", "space_group": "Pbam", "property": "point defect", "of": {"defect": "Al on Sn's site"}, "method": {"name": "HSE06 supercell at one k-point, with the atoms held where r²SCAN+rVV10 left them after a search in PBEsol, and corrected for its size", "program": "VASP 6.6.1, with our DFT code for the band gap and the permittivities, and pydefect 0.10.1 for the correction"}, "notes": ["Charges from +1 to −1 were calculated, in a supercell of 78 atoms whose images lie 11.8 Å apart. There, at one mean-value k-point, away from Γ, VASP relaxed nine defect structures with PBEsol, and then, with r²SCAN+rVV10, the best at each charge that the defect held. A relaxation stops, often at its first step in the second functional, once it is predicted to gain under 4 meV more in the first or 8 meV in the second, and that gain is counted. One that runs out of steps may have up to 50 meV left. The size correction (after Kumagai and Oba) uses a static permittivity of 18 to 21 by axis.", "VASP then ran HSE06 on three of the defect's structures and on the perfect cell, with the atoms held. Those are the states that were stable in r²SCAN or might become so, and the hybrid hasn't tested any other charge. The valence-band top is the perfect cell's highest level, moved by r²SCAN's step from its k-point to the true top, and the gap of 0.8 eV is HSE06's by our DFT code. These values leave out spin–orbit coupling, which hardly changes the ground state's gap.", "Only the nearest neighbours are listed, so longer bonds may be left out.", "A shallow level's depth isn't the hybrid's own, since the model takes its mass and permittivity from the study in r²SCAN."], "caution": "Some of these results are doubtful; see the notes after them.", "values": {"host_band_gap_eV": 0.8, "stable_charges": [0, -1], "transition_levels": [{"charges": "0/-1", "above_valence_band_eV": 0.01, "below_conduction_band_eV": 0.79, "kind": "shallow acceptor"}]}, "structure": {"cell": {"a": 11.806, "b": 13.577, "c": 4.124}, "sites": [["Ca", "2a", 0, 0, 0], ["Ca", "4g", 0.1234, 0.2396, 0], ["Ca", "4g", 0.128, 0.5656, 0], ["Sn", "4h", 0.2141, 0.8927, 0.5], ["As", "4g", 0.1259, 0.7982, 0], ["As", "4h", 0.0674, 0.3877, 0.5], ["As", "4h", 0.1693, 0.0808, 0.5]], "relaxed_in": "r²SCAN+rVV10", "starting_structure": "a calculated one from the Materials Project"}, "ground_state": {"method": "r²SCAN+rVV10", "program": "our DFT code", "energy_above_hull_meV_per_atom": 0, "magnetic_order": "none"}, "notes_on_the_results": {"notes": ["As the Fermi level rises through the gap, the defect's charge goes from 0 to −1. (0/−1) is shallow: no deeper state of its hole was found, and a hydrogen-like model with a calculated band mass of 0.36 free-electron masses binds it by roughly 0.013 eV. No positive state was found to be stable in the gap (though the crossing (+1/−1) lies only 0.07 eV inside the valence band).", "Counting from the valence-band top, the study from r²SCAN+rVV10's energies, in the same gap, has (0/−1) shallow, about 0.013 eV from the valence-band top by a hydrogen-like model.", "At a charge of −1, it has 4 As at 2.46 to 2.53 Å, where Sn had 4 As at 2.58 to 2.64 Å.", "In HSE06 some of the charge is in a band at a charge of 0, so that state is left out.", "These further numbers aren't settled. A state at a charge of 0 isn't counted, since some of the charge is in a band. If it is counted, then by HSE06's own states, at +1, 0 and −1, (0/−1) lies 0.07 eV inside the valence band. The energy of so spread a hole depends on the cell. At its one k-point, the perfect crystal's highest filled level lies 0.25 eV below the valence-band top, and the hole gains up to 0.07 eV by exchange with itself.", "The remaining notes are on the crystal's structure and ground state.", "At its size, the gap in r²SCAN+rVV10 is typically 20 to 40% too narrow, by our tests, and can be under half the real one."], "on_the_method": {"known_error": "Only two deep acceptors' levels were checked, which were 0.06 and 0.13 eV deeper than measured."}}, "run_times": {"this_property": ["Our DFT code, r²SCAN single point (26 atoms, 20 k-points): 49 s on 4 vCPUs (AMD EPYC).", "Our DFT code, r²SCAN single point (26 atoms, 72 k-points): 22 s on 16 vCPUs (AMD EPYC).", "Our DFT code, r²SCAN single point with band energies, 2 runs (26 atoms, 40 k-points): 20 s (bands at 21 k-points) and 45 s (bands at 75 k-points) on 16 vCPUs (AMD EPYC).", "Our DFT code, HSE06 single point with band energies (26 atoms, 24 k-points, bands at 7 k-points): 7.2 min on 32 vCPUs (AMD EPYC).", "Our DFT code, r²SCAN single point with band energies (26 atoms, 32 k-points, bands at 4 k-points): 47 s on 4 vCPUs (AMD EPYC).", "Our DFT code, r²SCAN DFPT Γ-point phonons, permittivity and Born charges with their ground state (26 atoms, 72 k-points, further k-points of its own for the field's response): 9.7 min on 16 vCPUs (AMD EPYC).", "pydefect, finite-size charge corrections, 10 runs: 2 to 3 s each on 4 vCPUs, summing to 25 s.", "Its runs, timed or not, include those on the perfect crystal, and the semilocal search for the defect's structures."]}}